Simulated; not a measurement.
{"formula": "Ca3RhC4", "space_group": "C2/m", "property": "relaxed structure and formation energy", "method": {"name": "r²SCAN", "program": "dft", "known_error": "On alloys and other crystals with few anions or none in our tests, it missed measured formation enthalpies by 0.05 eV per atom and volumes by 1.5% on average. Its competing phases and elements may have used any of our builds. Put on one zero, their energies agreed within 0.13 meV per atom in nine of ten, but about one magnetic run in fifty ended in another state."}, "notes": ["A learned potential took the relaxation's first steps, and DFT finished it. No distortion of lower symmetry was looked for, except any that an order of spins or orbitals brings, so the crystal may be unstable against one.", "The hull is built from a list of measured and predicted phases of these elements, in the same method. Most of those were relaxed by a learned potential and then loosely by DFT, which in a few left the potential's cell as it was.", "In our tests the cohesive energies of 22 transition metals missed by 0.4 eV per atom on average, and a compound carries its elements' errors in proportion.", "The states at the Fermi level are averaged over about 0.1 eV.", "A label such as Ca1 counts that element's sites, in the structure's order.", "The formation energy is relative to fcc Ca, fcc Rh and graphite.", "Our list of phases has no other structure of this formula, so none was compared."], "values": {"formation_energy_eV_per_atom": -0.288, "energy_above_hull_meV_per_atom": 24, "cohesive_energy_eV_per_atom": 5.56, "band_gap_eV": 0.0, "states_at_fermi_level_per_eV_per_atom": 0.2, "unenhanced_sommerfeld_coefficient_mJ_per_K2_per_mol_of_atoms": 0.46, "density_g_per_cm3": 3.51, "volume_Å3_per_atom": 16.04, "magnetic_order": "none", "dimensions_of_bonding": 3, "is_polar": false, "nearest_neighbours_Å": {"C–C": 1.29, "Rh–C": 2.0, "Ca–C": 2.51, "Ca–Rh": 2.76}, "neighbours": {"Ca1": "4 Rh at 2.76 Å, 4 C at 2.80 Å and 2 Ca at 3.31 Å", "Ca2": "7 C at 2.51 to 2.80 Å and 1 Ca at 3.31 Å [2 more C at 3.38 Å]", "Rh": "2 C at 2.00 Å (180° apart) and 4 Ca at 2.76 Å", "C1": "1 C at 1.29 Å and 5 Ca (1 at 2.51, 2 at 2.71 and 2 at 2.80 Å)", "C2": "1 C at 1.29 Å, 1 Rh at 2.00 Å (C–C–Rh 173°) and 4 Ca (2 at 2.69 and 2 at 2.80 Å)"}, "shortest_distances_of_other_pairs_Å": {"Rh–Rh": 3.75}, "lowest_mixture_of_other_formulas": [{"formula": "Ca2RhC2", "space_group": "P-3m1", "share_of_atoms": 0.625, "formation_energy_eV_per_atom": -0.359, "structure_is_by_analogy": true}, {"formula": "Ca2C3", "space_group": "C2/m", "share_of_atoms": 0.312, "formation_energy_eV_per_atom": -0.28, "structure_is_from": "our own calculations"}, {"formula": "C", "share_of_atoms": 0.062}], "energy_above_that_mixture_meV_per_atom": 24}, "structure": {"cell": {"a": 17.018, "b": 3.747, "c": 4.047, "beta": 96.2}, "sites": [["Ca", "2a", 0, 0, 0], ["Ca", "4i", 0.176, 0, 0.7249], ["Rh", "2d", 0, 0.5, 0.5], ["C", "4i", 0.324, 0, 0.7595], ["C", "4i", 0.3953, 0, 0.6803]], "relaxed_in": "r²SCAN", "before_relaxation": {"source": "a calculated one from the Open Quantum Materials Database", "space_group": "C2/m", "cell": {"a": 17.067, "b": 3.759, "c": 4.064, "beta": 96.5}, "sites": [["Ca", "2a", 0, 0, 0], ["Ca", "4i", 0.1764, 0, 0.7231], ["Rh", "2d", 0, 0.5, 0.5], ["C", "4i", 0.3235, 0, 0.7583], ["C", "4i", 0.3951, 0, 0.6798]]}}, "notes_on_the_results": {"notes": ["Through its 4 C, Ca1 shares edges with 4 Ca, and corners with 4 Ca (Ca–C–Ca 166°). Through its 7 C, Ca2 shares faces with 2 Ca, edges with 7 Ca, and corners with 6 Ca. That count leaves out Rh.", "No moments survive from a start with parallel spins."]}, "run_times": {"relaxation_and_ground_state": ["The learned potential PET-MAD, first guess at the structure, which DFT may not use (8 atoms): 14 s on 4 vCPUs (AMD EPYC).", "r²SCAN single point, 2 runs (8 atoms, spin-polarised): 10 s (64 k-points) and 24 s (256 k-points, light settings) on 4 vCPUs (Intel Xeon).", "r²SCAN single point, 2 runs (8 atoms): 3 s (256 k-points, light settings) and 5 s (720 k-points) on 16 vCPUs (AMD EPYC).", "r²SCAN relaxation (8 atoms, 320 k-points, 7 steps): 4 s on one H100 GPU.", "r²SCAN single point with band energies (8 atoms, 384 k-points, bands at 467 k-points): 3 s on one H100 GPU.", "Together these used 5.3 vCPU-minutes and 7 s of an H100."]}}